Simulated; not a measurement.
{"formula": "Ca2VWO6", "space_group": "I4/m", "property": "electric field gradients and quadrupole couplings", "method": {"name": "r²SCAN+U (U = 1 eV on V and 3 eV on W)", "program": "dft", "known_error": "In our tests on 74 crystals, none a known magnet or with a U, 83 quadrupole couplings lay typically 10% from the measured ones, but small ones can be far off, and in four salts with nearly degenerate d orbitals Fe's Mössbauer splittings were mostly 1.6 to 3 times too large."}, "notes": ["The gradients are for atoms at rest. Vzz is the tensor's principal value of largest size. A coupling is the size of eQVzz/h, for the isotope's tabulated quadrupole moment Q (Stone, IAEA, INDC(NDS)-0833, 2021). A site's number counts its element's sites in the structure's order.", "Spin–orbit coupling is left out, which can move the gradients at and beside W. In our tests it moved some heavy elements' by next to nothing, and Bi's in Bi₂Se₃ by over half.", "We haven't compared a gradient at W with measurement, so the known error doesn't cover it.", "The remaining notes are on the crystal's structure and ground state.", "The gap in r²SCAN+U may be too narrow, but a U on Mo or W can also open a gap in a crystal that is really a metal.", "The magnetic orders were compared without spin–orbit coupling, which is strong on W, and can change which is lowest.", "r²SCAN+U can choose the wrong magnetic order, or give one to a crystal that really has none."], "caution": "The crystal's structure or ground state is in some doubt; see the notes after the results.", "values": {"sites": {"Ca": {"Vzz_1e21_V_per_m2": -4.14, "asymmetry": 0.02, "isotope": "43Ca", "quadrupole_coupling_size_MHz": 4.08, "highest_NQR_line_MHz": 0.874}, "V": {"Vzz_1e21_V_per_m2": -6.94, "asymmetry": 0.08, "Vzz_axis": "along c (towards a neighbouring O)", "isotope": "51V", "quadrupole_coupling_size_MHz": 8.72, "highest_NQR_line_MHz": 1.87}, "W": {"Vzz_1e21_V_per_m2": 2.55, "asymmetry": 0.28}, "O1": {"Vzz_1e21_V_per_m2": 0.64, "asymmetry": 0.47, "isotope": "17O", "quadrupole_coupling_size_MHz": 0.396, "highest_NQR_line_MHz": 0.114}, "O2": {"Vzz_1e21_V_per_m2": 3.92, "asymmetry": 0.57, "isotope": "17O", "quadrupole_coupling_size_MHz": 2.43, "highest_NQR_line_MHz": 0.69}}}, "structure": {"cell": {"a": 5.451, "c": 7.818}, "sites": [["Ca", "4d", 0, 0.5, 0.25], ["V", "2a", 0, 0, 0], ["W", "2b", 0, 0, 0.5], ["O", "4e", 0, 0, 0.2572], ["O", "8h", 0.1869, 0.3097, 0]], "relaxed_in": "r²SCAN+U (U = 1 eV on V and 3 eV on W)", "starting_structure": "a calculated one from the Open Quantum Materials Database"}, "ground_state": {"method": "r²SCAN+U", "program": "dft", "energy_above_hull_meV_per_atom": 37, "magnetic_order": "antiferromagnetic"}, "notes_on_the_results": {"notes": ["By Löwdin's projections, V's d orbitals hold 3.31 electrons, and dxy + dx²−y² − (dxz + dyz)/2 − dz² is −0.60, with z along the axis of Vzz. These counts move charge from anions to cations, so they compare only between sites with like neighbours, and to about 0.03 electron. A positive imbalance makes Vzz more positive, but uneven p orbitals, which aren't counted, often outweigh it.", "The gradients are those of the magnetic state, whose order, uneven filling of the orbitals or slight distortion can give a site a gradient or an asymmetry that the structure's symmetry forbids. Where it makes a site's atoms differ, the largest is given. Vzz runs from +3.58 to +3.92 at O2. An NQR line leaves out the hyperfine field of that order, which would split it.", "The remaining notes are on the crystal's structure and ground state.", "Another structure of this formula, one from the Materials Project in space group P2_1/c, lies 34 meV per atom below the crystal.", "The lowest calculated mixture of competing phases rests on the fitted energy of W, with which that metal's compounds are usually off by 0.1 eV for each of its atoms, and seldom by over 0.3. Alloys and other metal-rich compounds of W are left out in r²SCAN+U, and one of them might lower the mixture.", "The electrons with a U may settle in several states, and this is the lowest that a search found in this cell."]}, "run_times": {"this_property": ["r²SCAN+U single point with electric field gradients (20 atoms, 216 k-points, spin-polarised): 41 s on 16 vCPUs (AMD EPYC).", "r²SCAN+U single point (20 atoms, 216 k-points, spin-polarised): 46 s on 16 vCPUs (AMD EPYC).", "Together these used 23 vCPU-minutes."]}}